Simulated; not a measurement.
{"formula": "GaTiV3Se8", "space_group": "R3m", "property": "refractive index and optical absorption", "method": {"name": "r²SCAN by independent particles, moved to HSE06's gap, without excitons, local fields, phonons or spin–orbit coupling", "program": "dft", "known_error": "We have no test on magnets, and in our tests on 54 other crystals with direct gaps over 1.2 eV, it missed the refractive index measured below the gap by 3% on average."}, "notes": ["HSE06 can open a false gap in a magnetic chalcogenide, pnictide or intermetallic compound of V, Cr, Fe, Co or Ni that is really a metal, or make a real gap far too wide: in one of our tests three times the measured one.", "The onsets share the error of HSE06's gap. In our tests on 44 magnetic insulators of 3d metals, HSE06 missed the measured gap, mostly an edge of absorption, by 0.7 eV on average, and was usually too wide.", "The remaining notes are on the crystal's structure and ground state.", "r²SCAN can choose the wrong magnetic order, or give one to a crystal that really has none."], "caution": "Some of these results are doubtful; see the notes after them.", "structure": {"cell": {"a": 7.308, "c": 18.057}, "sites": [["Ga", "3a", 0, 0, 0], ["Ti", "3a", 0, 0, 0.3906], ["V", "9b", 0.189, 0.811, 0.2038], ["Se", "3a", 0, 0, 0.1359], ["Se", "3a", 0, 0, 0.6275], ["Se", "9b", 0.1695, 0.8305, 0.4557], ["Se", "9b", 0.1789, 0.8211, 0.9524]], "relaxed_in": "r²SCAN", "starting_structure": "a guess, made by putting other elements into another crystal's structure, and relaxing or resizing it with learned potentials"}, "values": {"refractive_index_at_long_wavelengths": 3.38, "electronic_permittivity": 11.4, "refractive_index_at_589_nm": 3.54, "refractive_index_at_589_nm_by_polarisation": {"across c": 3.17, "along c": 4.29}, "birefringence_at_long_wavelengths": 0.144, "birefringence_at_589_nm": 1.118, "abbe_number": null, "onset_of_direct_absorption_at_1_per_μm_eV": 1.11, "onset_above_band_gap_eV": 0.25, "onset_of_direct_absorption_at_10_per_μm_eV": 1.37, "direct_absorption_at_589_nm_per_μm": 24, "efficiency_of_an_ideal_solar_cell_0.5_μm_thick_by_direct_absorption_percent": 24.9}, "ground_state": {"method": "r²SCAN", "program": "dft", "energy_above_hull_meV_per_atom": 0, "magnetic_order": "ferromagnetic", "kind_of_order_is_decided_in_this_method": false}, "notes_on_the_results": {"notes": ["Every transition is moved up by 0.46 eV, which makes the least direct gap 0.86 eV, as in HSE06. That is also its band gap.", "The transition across r²SCAN's least direct gap, at Γ, is weak: its Kane energy 2|p|²/m is 0.63 eV, as a mean over polarisations (0.95 across c and 0.00 along c). That is summed over the 2 transitions within about 0.03 eV of the lowest. The first transition at that point whose mean Kane energy is 1 eV or more lies 1.48 eV higher.", "The polarisations' onsets lie close together: their spread, from where one reaches 1 per μm to where all do, is 0.01 eV.", "Up to 8 eV, the mean ε₂, smoothed by 0.1 eV, has peaks of 6.9 at 2.1 eV, 11 at 3.1 eV and 11 at 4.7 eV.", "Light of 589 nm lies above the direct gap, so the index there is the real part of a complex one, which we haven't tested and which can change fast with the wavelength. The mean index doesn't rise from 656 nm to 486, where it is 3.73 and 3.65, so it has no Abbe number.", "Sunlight (AM1.5G) offers 52.2 mA/cm² above the band gap of 0.86 eV, of which a film 500 nm thick on a mirror, with no reflection at its front, absorbs 47.3. With only the radiative loss of a perfect absorber with that gap, a film's efficiency would be 24.9%. That is as uncertain as the absorption near the edge.", "The shift exceeds the gap that it corrects, so the strength of the absorption near the edge is uncertain. Where that absorption is strong, the index is uncertain too, even at long wavelengths. In a magnet one shift for all transitions is crude, and those within an ion's own shell, which colour many such crystals, are missing.", "The remaining notes are on the crystal's structure and ground state.", "The magnetic order is undecided, since the lowest states are too close to rank with confidence.", "The gap depends on the order: in r²SCAN and on the same k-points, another state, with opposed spins and no net moment, has a gap of 0.67 eV.", "The Ti ions lie on a symmetry axis and, by a rough count from the net moment, may have their d level partly filled, and no run started from a Jahn–Teller distortion that alternates from ion to ion. So r²SCAN could have missed a gap that needs such a distortion, or an order of the orbitals or charges.", "Calculated moments can open a gap as narrow as this crystal's in one that is really a metal, as r²SCAN's do in TaSe₂, though a real gap may also be wider."]}, "run_times": {"this_property": ["HSE06 single point with band energies, 3 runs (13 atoms, 3×3×3 k-mesh, spin-polarised): from 77 s (bands at 3 k-points) to 2.4 min (bands at 5 k-points) on 16 vCPUs, summing to 5.4 min.", "PBEsol+U single point, 7 runs (13 atoms, 2×2×2 k-mesh, spin-polarised): 6 to 21 s each on 4 vCPUs (AMD EPYC), summing to 72 s.", "PBEsol+U search for the lowest filling of the orbitals (13 atoms, 2×2×2 k-mesh, spin-polarised, light settings): 27 s on 4 vCPUs (AMD EPYC).", "r²SCAN single point with independent-particle optics (13 atoms, 400 k-points, 172 bands, k·p interpolation between the k-points, spin-polarised): 99 s on 16 vCPUs (AMD EPYC).", "r²SCAN single point with independent-particle optics (13 atoms, 400 k-points, 1 k-point for the optics, 37 empty bands, spin-polarised): 69 s on 16 vCPUs (AMD EPYC).", "Together these used 2.3 vCPU-hours."]}}